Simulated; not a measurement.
{"formula": "Mn2RhPd9", "space_group": "P4/mmm", "property": "magnetic ground state among collinear orders", "method": {"name": "r²SCAN", "program": "dft", "known_error": "On metals of V to Ni other than oxides and halides in our tests, it told rightly whether a magnet has a net moment or is an antiferromagnet in 82 of 96, made strong magnets' net moments 14% too large on average, and gave moments to 13 of 22 that have no magnetic order. Its competing phases and elements may have used any of our builds. Put on one zero, their energies agreed within 0.13 meV per atom in nine of ten, but about one magnetic run in fifty ended in another state."}, "notes": ["The moments are spins alone, and a site's is that within a sphere whose radius is about 0.4 of its atom's shortest bond.", "A label such as Pd1 counts that element's sites, in the structure's order.", "Moments that are too large can reverse the polarisation's sign, as they do in iron.", "In our tests r²SCAN made most magnetic metals' net moments too large, a few by over half. A weak moment can be several times too large, and even a large one may not be real."], "caution": "Some of these results are doubtful; see the notes after them.", "structure": {"cell": {"a": 3.889, "c": 11.761}, "sites": [["Mn", "2g", 0, 0, 0.3354], ["Rh", "1a", 0, 0, 0], ["Pd", "1c", 0.5, 0.5, 0], ["Pd", "2e", 0, 0.5, 0.5], ["Pd", "2h", 0.5, 0.5, 0.3329], ["Pd", "4i", 0, 0.5, 0.1662]], "relaxed_in": "r²SCAN", "starting_structure": "a calculated one from the Alexandria database"}, "values": {"magnetic_order": "ferromagnetic", "kind_of_order_is_decided_in_this_method": true, "net_moment_μB_per_formula_unit": 12.53, "magnetisation_T": 0.82, "site_moments_μB": {"Mn": 4.19, "Rh": 1.18, "Pd1": 0.36, "Pd2": 0.28, "Pd3": 0.31, "Pd4": 0.37}, "spin_polarisation_at_fermi_level_percent": -55, "list_of_orders": [{"order": "parallel spins", "energy_meV_per_magnetic_atom": 0}, {"order": "spins opposed in none of the Mn–Mn pairs at 3.87 Å, none at 3.89 Å and all at 7.89 Å", "energy_meV_per_magnetic_atom": 32}, {"order": "spins opposed in all of the Mn–Mn pairs at 3.87 Å, none at 3.89 Å and none at 7.89 Å", "energy_meV_per_magnetic_atom": 36}, {"order": "spins opposed in all of the Mn–Mn pairs at 3.87 Å, none at 3.89 Å and all at 7.89 Å", "energy_meV_per_magnetic_atom": 38}]}, "ground_state": {"method": "r²SCAN", "program": "dft", "energy_above_hull_meV_per_atom": 38}, "notes_on_the_results": {"notes": ["By their coarse meshes of k-points, the list's energies can be several meV off.", "The polarisation is averaged over about 0.1 eV, and is negative since it favours the minority spin.", "This is the lowest state found from 14 collinear starts. The list's distances and energies, per Mn, are from rougher runs with fewer k-points, on the structure relaxed from parallel spins. With the two compared states relaxed and with the full k-points, the best other state lies 15.8 meV per Mn higher. The list leaves out further states, from +50 up.", "The ground state leaves out spin–orbit coupling, which is strong on Rh, and can change or remove the moments, and with them the order and any gap."]}}